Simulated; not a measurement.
{"formula": "CaCu2O4", "space_group": "Pbcm", "property": "quasiparticle band gap", "method": {"name": "G₀W₀ from r²SCAN with the DFT code's correction for the incomplete basis, without phonons or spin–orbit coupling, but for the values that name the coupling", "program": "The DFT code, with the basis correction from", "known_error": "In our tests on 40 compounds of Cu, G₀W₀ from r²SCAN with the basis correction and the self-energy's diagonal alone missed 26 measured band gaps by 0.3 eV on average (by 14% in the median) and by 0.8 at worst, and was too wide in 6 and too narrow in 20. It lay from 0.19 eV below to 0.78 eV above the 14 measured optical gaps, which excitons can lower, and differed from them by 7% in the median. Spin–orbit coupling was included in those tests."}, "notes": ["For the gap with spin–orbit coupling, each band edge is moved as the coupling moves it in r²SCAN.", "Excitons absorb light below this gap: by some tens of meV in a covalent semiconductor, by up to several tenths of an eV in an oxide, and by 1 to 4 eV where molecular ions or separate groups, such as NO₂⁻ or VO₄³⁻, hold them.", "Coordinates of k are in the reciprocal axes of the conventional cell."], "caution": "Some of these results are doubtful; see the notes after them.", "values": {"band_gap_eV": 1.83, "gap_type": "indirect", "valence_top_at": "zone-boundary point k = (0, 0, 0.5)", "conduction_bottom_at": "near k = (0.24, 0, 0)", "least_direct_gap_eV": 1.9, "least_direct_gap_at": "Γ", "numerical_error_eV": 0.25, "quasiparticle_weight_at_valence_top": 0.65, "quasiparticle_weight_at_conduction_bottom": 0.66, "gap_between_the_same_states_in_r²SCAN_eV": 0.87, "gap_between_the_same_states_with_bare_exchange_eV": 10.8, "band_gap_with_spin_orbit_eV": 1.83, "least_direct_gap_with_spin_orbit_eV": 1.89}, "structure": {"cell": {"a": 3.409, "b": 10.147, "c": 9.22}, "sites": [["Ca", "4d", 0.0969, 0.1551, 0.25], ["Cu", "8e", 0.368, 0.6123, 0.5688], ["O", "4c", 0.9297, 0.25, 0], ["O", "4d", 0.3972, 0.8133, 0.25], ["O", "8e", 0.3854, 0.542, 0.1121]], "relaxed_in": "r²SCAN", "starting_structure": "a calculated one from the Alexandria database"}, "ground_state": {"method": "r²SCAN", "program": "dft", "energy_above_hull_meV_per_atom": 24, "band_gap_eV": 0.85, "magnetic_order": "none"}, "notes_on_the_results": {"notes": ["In r²SCAN the valence-band top is at Γ, where G₀W₀'s band is too near its own top to tell which is higher.", "On 24 k-points, with the screening and the empty bands cut off at 100 eV, G₀W₀'s gap is an unconverged 1.94 eV between the final edge states. Extrapolating the mesh, from 6 and 24 points, changes that by 0.00 eV. The DFT code's own correction for the incomplete basis, taken from two further runs on that finer mesh, one without it and one with it and with the program's own choice of bands and screening cutoff, changes it by −0.11 eV. An edge lies between the mesh's points, where the correction is interpolated. The numerical error is about ±0.25 eV, mostly from the basis. The basis's share of that error isn't measured for this crystal, but is taken as 40% of the correction, and at least 0.25 eV.", "The compact d levels of Cu converge very slowly with the basis in GW, so where they form a band edge, the gap rests on the DFT code's correction for that basis, and may be off by a few tenths of an eV.", "Spin–orbit coupling changes r²SCAN's gap by under 0.02 eV.", "As is usual, this G₀W₀ takes only the self-energy's diagonal, and linearises the quasiparticle equation. The weights Z are from the runs without the basis correction.", "The DFT code gives the quasiparticle levels and their correction for the basis, and our own scripts extrapolate them in k-points and interpolate them onto a denser mesh of k-points.", "The remaining notes are on the crystal's structure and ground state.", "The crystal lies 24 meV per atom above another structure of this formula, one from the Materials Project in space group I4_1/a."]}, "run_times": {"this_property": ["G₀W₀@r²SCAN quasiparticle energies with their ground state (28 atoms, 6 k-points, 868 bands, 100 eV screening cutoff): 43 s on 4 vCPUs (AMD EPYC).", "G₀W₀@r²SCAN quasiparticle energies with their ground state (28 atoms, 24 k-points, 868 bands, 100 eV screening cutoff): 76 s on 16 vCPUs (AMD EPYC).", "r²SCAN single point with band energies (28 atoms, 84 k-points, bands at 8 k-points): 11 s on 16 vCPUs (AMD EPYC).", "r²SCAN single point with band energies (28 atoms, 84 k-points, bands at 3 k-points): 25 s on 4 vCPUs (AMD EPYC).", "G₀W₀@r²SCAN quasiparticle energies without the basis correction, with their ground state (28 atoms, 24 k-points, 868 bands, 100 eV screening cutoff): 6.2 min on 4 vCPUs (Intel Xeon).", "G₀W₀@r²SCAN quasiparticle energies with the basis correction, with their ground state (28 atoms, 24 k-points, 598 bands, 100 eV screening cutoff): 5.1 min on 4 vCPUs (Intel Xeon).", "r²SCAN+SOC single point with band energies (28 atoms, 60 k-points, with a search for the band edges over many further k-points): 35 s on 16 vCPUs (AMD EPYC).", "Together these used 82 vCPU-minutes."]}}